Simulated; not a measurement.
{"formula": "NaTl2USe4", "space_group": "P2/m", "property": "Bader charges", "method": {"name": "r²SCAN+rVV10, with Bader's analysis of the density", "program": "our DFT code", "known_error": "In our tests on over 100 crystals, our DFT code's and VASP's mean charges of an element differed by 0.01 e in the median, and by about 0.3 e at most, in perchlorates, where our DFT code's match a calculation with all the electrons."}, "notes": ["Sites are numbered by element in the order of the structure's list, and are given only where an element's atoms differ by 0.05 e or more.", "A Bader charge is not an oxidation state: in a salt it's usually smaller, and in an alloy it also counts how the atoms share the space.", "Our own script averages the atoms' charges, and gives any maximum of the density on a bond between two like atoms of a non-metal or metalloid to those atoms.", "The values leave out spin–orbit coupling.", "The remaining notes are on the crystal's structure and ground state.", "A partly filled 5f shell has several states in r²SCAN, and a calculation can end in one that is up to 0.1 eV per atom above the lowest, with another gap and another ranking of the magnetic orders.", "The ground state's moments on uranium are the spins alone, without the orbital moments that spin–orbit coupling brings. The real moments on uranium, and their order, may be quite different, or they may vanish.", "r²SCAN puts the filled 5f levels of uranium too high and the empty ones too low, so the real gap may be much wider than r²SCAN's.", "With spin–orbit coupling a gap in r²SCAN+rVV10 is usually too narrow, so it needn't be nearer the real one than the gap without.", "r²SCAN+rVV10 can choose the wrong magnetic order, or give one to a crystal that really has none."], "structure": {"cell": {"a": 7.124, "b": 4.215, "c": 7.922, "beta": 107.13}, "sites": [["Na", "1a", 0, 0, 0], ["Tl", "1f", 0, 0.5, 0.5], ["Tl", "1g", 0.5, 0, 0.5], ["U", "1e", 0.5, 0.5, 0], ["Se", "2m", 0.2806, 0, 0.7954], ["Se", "2n", 0.2659, 0.5, 0.209]], "relaxed_in": "r²SCAN+rVV10", "starting_structure": "a calculated one from the Alexandria database"}, "values": {"mean_charges_e": {"Na": 0.85, "Tl": 0.57, "U": 1.97, "Se": -0.99}, "charges_of_unlike_sites_e": {"Tl1": 0.6, "Tl2": 0.53}, "mean_basin_volumes_Å3": {"Na": 9.3, "Tl": 30.6, "U": 20.2, "Se": 34.2}}, "ground_state": {"method": "r²SCAN+rVV10", "program": "our DFT code", "energy_above_hull_meV_per_atom": 17, "magnetic_order": "antiferromagnetic"}, "run_times": {"this_property": ["Our DFT code, r²SCAN+rVV10 single point with Bader charges (16 atoms, 192 k-points, spin-polarised): 1.7 min on 16 vCPUs (Intel Xeon)."]}}